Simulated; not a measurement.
{"formula": "YMgZn", "space_group": "P-62m", "property": "electron–phonon coupling and superconductivity", "method": {"name": "Harmonic phonons and their coupling to the electrons by linear response in r²SCAN, without spin–orbit coupling, and then the isotropic Eliashberg equations, with an assumed μ* of 0.13, the conventional value (arXiv:cond-mat/9604124), which we take at the phonons' root mean square energy", "program": "dft", "known_error": "In our tests on 39 superconductors it gave 0.3 to 5.5 times the measured transition temperature, and typically 1.3 times, on 20 its λ was typically 1.5 times the value inferred from experiment, and a few metals that hardly superconduct, or don't, got transitions of up to 12 K."}, "notes": ["The mesh of phonons stands for a supercell 12 Å wide. The electrons' smearing of 0.4 eV, with which the phonons were calculated, can hide a weak charge-density wave. For the sums over the Fermi surface, the phonons and their coupling were interpolated onto a much denser mesh.", "Our own script gets the gap at 0 K, which is Δ and not 2Δ, from the isotropic transition by Mitrović's fit, the coherence length from that gap, and the penetration depth from λ and the plasma energy, as means over directions for a crystal without defects."], "caution": "Some of these results are doubtful; see the notes after them.", "structure": {"cell": {"a": 7.584, "c": 4.088}, "sites": [["Y", "3f", 0.4134, 0, 0], ["Mg", "3g", 0.7541, 0, 0.5], ["Zn", "1a", 0, 0, 0], ["Zn", "2d", "1/3", "2/3", 0.5]], "relaxed_in": "r²SCAN", "starting_structure": "a calculated one from the Materials Project"}, "values": {"electron_phonon_coupling_lambda": 0.46, "lambda_by_the_element_that_moves": {"Y": 0.2, "Mg": 0.08, "Zn": 0.18}, "three_lowest_branches_share_of_lambda_percent": 28, "most_strongly_coupled_share_of_the_zone_that_gives_half_of_lambda_percent": 45, "superconducting_temperature_K": 0.59, "superconducting_temperature_at_other_mu_star_K": {"0.10": 1.1, "0.16": 0.26}, "superconducting_temperature_anisotropic_K": 0.65, "superconducting_temperature_by_mcmillans_formula_K": 0.69, "superconducting_temperature_by_allen_and_dynes_formula_K": 0.7, "superconducting_gap_meV": 0.09, "london_penetration_depth_nm": 69, "coherence_length_nm": 600, "sommerfeld_coefficient_with_phonon_enhancement_mJ_per_K2_per_mol_of_formula_units": 7.7, "states_of_both_spins_at_fermi_level_per_eV_per_atom": 0.74, "plasma_energy_eV": 3.5, "root_mean_square_fermi_speed_1e6_m_per_s": 0.38, "coupling_weighted_logarithmic_mean_phonon_energy_meV": 13, "coupling_weighted_root_mean_square_phonon_energy_meV": 16, "lambda_times_mean_square_phonon_energy_meV2": 110, "phonon_energy_below_which_half_of_lambda_lies_meV": 13, "highest_phonon_energy_meV": 34}, "ground_state": {"method": "r²SCAN", "program": "dft", "energy_above_hull_meV_per_atom": 0, "magnetic_order": "none"}, "notes_on_the_results": {"notes": ["The anisotropic transition temperature is from equations that let the gap vary over the Fermi surface, and follow the density of states away from the Fermi level. At a quarter of that temperature, the middle 90% of the states at the Fermi level have gaps of 0.080 to 0.110 meV, a spread of 30% of their mean. With a transition under 1 K, that spread is unsure, and isn't among the values.", "With an eighth of the points on the mesh for the Fermi surface, λ comes out within 1%, and the transition within 0.1 K. The full mesh's density of states is within 3% of the converged one. The phonons' own mesh wasn't refined. At q = (0, 0, 0.5) and q = (0.5, 0, 0.5) in the reciprocal axes of the cell that is given, where a distortion would double the primitive cell, the phonons are merely interpolated, so an instability there could be missed."]}, "run_times": {"this_property": ["r²SCAN single point, 2 runs (9 atoms): 6 s (54 k-points) and 18 s (588 k-points) on 4 vCPUs (AMD EPYC).", "r²SCAN relaxation (9 atoms, 225 k-points, 3 steps): 14 s on 4 vCPUs (AMD EPYC).", "r²SCAN DFPT electron–phonon coupling with its ground state, Boltzmann resistivity and Eliashberg equations (9 atoms, 324 k-points, 12-point q-mesh, 6,144-point fine k- and q-mesh): 12 min on 60 vCPUs (Intel Xeon).", "Together these used 12 vCPU-hours."]}}